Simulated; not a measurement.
{"formula": "Be", "space_group": "P6_3/mmc", "property": "the optical frequencies, with the atoms that move in each", "method": {"name": "lattice dynamics at Γ, starting from the crystal as relaxed in r²SCAN", "program": "our DFT code", "run_in": "r²SCAN", "as_run": ["Our DFT code calculated the vibrations at Γ by perturbation theory in r²SCAN, for the relaxed crystal."], "in_general": "The harmonic frequencies at the zone centre of the primitive cell are calculated in the ground state's own method and magnetic order, for a metal or an insulator. They leave out the longitudinal shift, anharmonicity and the rest of the zone, so they can't show that a crystal is stable. Against 15 or more crystals' measurements, r²SCAN's and HSE06's highest frequency was typically 2 or 3% off, more if soft. Our DFT code gives the force constants, or VASP the forces on displaced atoms, from which our own scripts take them. The scripts impose the crystal's symmetry and the acoustic sum rule, and find the modes."}, "notes": ["Our DFT code calculated the vibrations at Γ by perturbation theory in r²SCAN, for the relaxed crystal."], "values": {"lowest_optical_vibration_at_Γ_in_cm⁻¹": 475, "highest_vibration_at_Γ_without_the_longitudinal_shift_in_cm⁻¹": 710}, "structure": {"cell": {"a": 2.261, "c": 3.571}, "sites": [["Be", "2c", "1/3", "2/3", 0.25]], "relaxed_in": "r²SCAN", "starting_structure": "a measured one from the Crystallography Open Database"}, "notes_on_the_results": {"notes": ["Optical vibrations at Γ in cm⁻¹: 475 (×2), 710.", "The root mean square of all the frequencies at Γ, with the three acoustic ones as zero, is 399 cm⁻¹."]}, "run_times": {"this_calculation": ["Our DFT code, r²SCAN DFPT Γ-point phonons with their ground state (2 atoms, 15,138 k-points): 8 s on 16 vCPUs (AMD EPYC)."]}}